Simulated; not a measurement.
{"material": "amorphous MgSiO₃ on Si", "family": "amorphous insulators on silicon, germanium and other cubic channels", "design": {"channel": "Si", "host": "Mg", "guest": "Si", "share": 0.5, "nitrogen": 0}, "what": "one periodic stack of amorphous MgSiO₃ and Si(001), with two interfaces", "formula": "Mg27O97Si115", "method": "A stack is periodic, with two abrupt interfaces on Si(001), and has no native oxide, interlayer, hydrogen or fixed charge. The insulator has just enough extra anions to take the electrons of the faces' cut bonds. The insulator was melted and quenched between the faces by the learned potential PET-MAD, with every mass set to 25 u, under restraints that keep the channel whole, its back bonds free of anions, the anions apart and the film unpolarised. Then r²SCAN relaxed it for up to about eight steps at one k-point, with the channel's inner planes held, and lined up the two sides by the potentials at their atoms. The insulator's edges are medians over 6 cells of the glass alone, which PET-MAD quenched and r²SCAN relaxed. They are from PBE0 with 1/ε∞ of exact exchange, in one snapshot of PET-MAD's zero-point and 300 K vibrations. The channel's edges are HSE06's at r²SCAN's lattice, with the valence edge raised as spin–orbit coupling raises r²SCAN's. The code is our DFT code, but for the channel's lattice and spin–orbit shift and the glass's ε∞, which are VASP's.", "check_against_measurements": {"summary": "This method failed its check, against internal photoemission from one group on 12 channels and photoemission from seven groups on silicon. Between channels, a change in the insulator's conduction edge over the channel's valence edge was 0.68 eV off (root mean square), where 0.5 was allowed and predicting no change gives 0.70. A change of insulator was 0.69 eV off for electrons, against 0.64, and 0.87 for holes, against 0.92. Without silica, both were about twice as far off as predicting no change. Against internal photoemission, the conduction edges of insulators other than silica lay 0.5 eV too low on silicon, on average, and 0.5 eV too high on germanium. Barriers for holes were 0.7 eV too high on average, and Al₂O₃'s and HfO₂'s on silicon 0.9 to 2.3 eV too high. Nine of the alloy channels weren't compared, SiGe among them. The channel's gap, which the barrier for electrons subtracts, is unchecked, as are the density, the permittivity and the bonds.", "properties": {}}, "caveats": ["The potential feels no long-range field, and it sets where the ions near the interface end up, and so the interface's dipole. Melting eight pairs again in r²SCAN moved their mean barriers by up to 0.7 eV, and the standard errors leave that out.", "A stack has a gap if r²SCAN gives it over 0.3 eV at its one k-point. The others are averaged in, and the mean is unsound if they are the majority.", "By our own rule, a cell is partly crystallised if its cations' strongest Bragg peak is over half a perfect crystal's. Glassy ones have 0.15 to 0.4 of it, and some lie between.", "The hybrid's gaps of these glasses can miss those of real films by about 2 eV either way. Silica's is 9.9 eV against a measured 8.9 (Afanas'ev and Stesmans, 2000)."], "against_photoemission": "This very pair wasn't compared. In the check's Si₀.₆Hf₀.₄O₂ on Si, the insulator's conduction edge over the channel's valence edge is 0.28 eV above one group's measured value, and the barrier for holes is 1.22 eV above one group's measured value. In the check's MgO on Si, the insulator's conduction edge over the channel's valence edge is 0.80 eV below one group's measured value, and the barrier for holes is 0.31 eV above what follows from that group's gap of the insulator. In the check's SiO₂ on Si, the insulator's conduction edge over the channel's valence edge is 0.11 eV below the median of 3 series of measurements (whose values span 0.2 eV), and the barrier for holes is 1.13 eV above the median of 5 series of measurements (whose values span 0.5 eV). This design may miss by another amount.", "this_stack": {"electron_barrier_ev": 2.447, "hole_barrier_ev": 4.296, "r2scan_gap_at_one_k_point_ev": 1.024}, "mean_of_all_stacks": {"electron_barrier_ev": 2.163, "hole_barrier_ev": 4.581, "percent_with_a_gap": 90.0}, "partly_crystallised": false, "strongest_bragg_peak_of_the_cations": 0.2, "mean_atom_of_the_channel_faces": {"bonds_to_insulator_anions": 1.938, "bonds_to_insulator_cations": 0.125, "bonds_along_the_face": 0.125, "share_with_under_four_bonds": 0.062}, "largest_force_left_ev_angstrom": 1.805, "quench_ps": 14.1, "structure_from_learned_potential": {"lattice_angstrom": [[10.88, 0.0, 0.0], [0.0, 10.88, 0.0], [0.0, 0.0, 32.017]], "sites_fractional": [["Si", 0.999, 0.9896, 0.4313], ["Si", 0.263, 0.2785, 0.4208], ["Si", 0.9764, 0.4851, 0.4249], ["Si", 0.2735, 0.7704, 0.4258], ["Si", 0.4793, 0.9788, 0.4314], ["Si", 0.77, 0.2746, 0.4301], ["Si", 0.473, 0.4775, 0.4244], ["Si", 0.7867, 0.7781, 0.4323], ["Si", 0.1196, 0.3826, 0.3804], ["Si", 0.3756, 0.1222, 0.3855], ["Si", 0.1284, 0.8784, 0.3847], ["Si", 0.3773, 0.6277, 0.3828], ["Si", 0.6247, 0.3726, 0.3851], ["Si", 0.8798, 0.128, 0.3881], ["Si", 0.6302, 0.8774, 0.3887], ["Si", 0.8744, 0.6328, 0.3843], ["Si", 0.9989, 0.2478, 0.3406], ["Si", 0.25, 0.0029, 0.3408], ["Si", 0.0032, 0.7516, 0.3411], ["Si", 0.2505, 0.5053, 0.3395], ["Si", 0.5006, 0.2474, 0.3414], ["Si", 0.7513, 0.0033, 0.3433], ["Si", 0.5082, 0.7527, 0.3419], ["Si", 0.7482, 0.503, 0.3418], ["Si", 0.125, 0.125, 0.2973], ["Si", 0.375, 0.375, 0.2973], ["Si", 0.125, 0.625, 0.2973], ["Si", 0.375, 0.875, 0.2973], ["Si", 0.625, 0.125, 0.2973], ["Si", 0.875, 0.375, 0.2973], ["Si", 0.625, 0.625, 0.2973], ["Si", 0.875, 0.875, 0.2973], ["Si", 0.0, 0.0, 0.2549], ["Si", 0.25, 0.25, 0.2549], ["Si", 0.0, 0.5, 0.2549], ["Si", 0.25, 0.75, 0.2549], ["Si", 0.5, 0.0, 0.2549], ["Si", 0.75, 0.25, 0.2549], ["Si", 0.5, 0.5, 0.2549], ["Si", 0.75, 0.75, 0.2549], ["Si", 0.125, 0.375, 0.2124], ["Si", 0.375, 0.125, 0.2124], ["Si", 0.125, 0.875, 0.2124], ["Si", 0.375, 0.625, 0.2124], ["Si", 0.625, 0.375, 0.2124], ["Si", 0.875, 0.125, 0.2124], ["Si", 0.625, 0.875, 0.2124], ["Si", 0.875, 0.625, 0.2124], ["Si", 0.0, 0.25, 0.1699], ["Si", 0.25, 0.0, 0.1699], ["Si", 0.0, 0.75, 0.1699], ["Si", 0.25, 0.5, 0.1699], ["Si", 0.5, 0.25, 0.1699], ["Si", 0.75, 0.0, 0.1699], ["Si", 0.5, 0.75, 0.1699], ["Si", 0.75, 0.5, 0.1699], ["Si", 0.125, 0.125, 0.1274], ["Si", 0.375, 0.375, 0.1274], ["Si", 0.125, 0.625, 0.1274], ["Si", 0.375, 0.875, 0.1274], ["Si", 0.625, 0.125, 0.1274], ["Si", 0.875, 0.375, 0.1274], ["Si", 0.625, 0.625, 0.1274], ["Si", 0.875, 0.875, 0.1274], ["Si", 0.0054, 0.9945, 0.0843], ["Si", 0.254, 0.2485, 0.0829], ["Si", 0.0109, 0.4908, 0.0865], ["Si", 0.2518, 0.7521, 0.0844], ["Si", 0.5075, 0.9894, 0.0857], ["Si", 0.7527, 0.2514, 0.0856], ["Si", 0.4987, 0.5021, 0.0837], ["Si", 0.7525, 0.7492, 0.0838], ["Si", 0.1394, 0.3839, 0.0383], ["Si", 0.3773, 0.1067, 0.045], ["Si", 0.1373, 0.8811, 0.04], ["Si", 0.3821, 0.6355, 0.0412], ["Si", 0.6348, 0.3833, 0.0428], ["Si", 0.884, 0.1283, 0.0449], ["Si", 0.6262, 0.8681, 0.0387], ["Si", 0.892, 0.6231, 0.0472], ["Si", 0.9953, 0.264, 0.0013], ["Si", 0.3143, 0.9806, 0.9846], ["Si", 0.0467, 0.7131, 0.0054], ["Si", 0.2153, 0.5689, 0.9994], ["Si", 0.5182, 0.2316, 0.0099], ["Si", 0.7538, 0.0137, 0.0014], ["Si", 0.4976, 0.7586, 0.9864], ["Si", 0.7941, 0.4837, 0.0024], ["O", 0.4536, 0.4522, 0.913], ["O", 0.8877, 0.2729, 0.6524], ["Mg", 0.0174, 0.0356, 0.6419], ["Si", 0.8171, 0.6585, 0.7172], ["Mg", 0.316, 0.6156, 0.5661], ["O", 0.8903, 0.8227, 0.5787], ["O", 0.0666, 0.2981, 0.7099], ["Mg", 0.184, 0.4254, 0.7315], ["O", 0.2534, 0.0665, 0.7225], ["Mg", 0.845, 0.3461, 0.5107], ["Si", 0.5186, 0.5834, 0.9148], ["O", 0.3259, 0.3966, 0.7711], ["O", 0.5249, 0.5326, 0.4683], ["O", 0.6825, 0.4914, 0.5299], ["Mg", 0.9109, 0.3244, 0.9212], ["O", 0.9865, 0.7115, 0.9577], ["O", 0.0082, 0.7057, 0.8219], ["O", 0.1787, 0.0134, 0.8665], ["O", 0.187, 0.5714, 0.6932], ["Mg", 0.4084, 0.4058, 0.6373], ["O", 0.3648, 0.3786, 0.4411], ["Mg", 0.9609, 0.1835, 0.7471], ["Mg", 0.8773, 0.8042, 0.5134], ["Si", 0.1513, 0.9663, 0.7385], ["O", 0.1996, 0.0197, 0.9581], ["O", 0.5347, 0.2396, 0.9104], ["Mg", 0.769, 0.53, 0.8509], ["O", 0.8792, 0.3624, 0.9916], ["Si", 0.8118, 0.9513, 0.5773], ["O", 0.8876, 0.0635, 0.5985], ["O", 0.7533, 0.584, 0.6091], ["O", 0.8943, 0.1219, 0.8514], ["O", 0.7721, 0.7506, 0.8262], ["Si", 0.6471, 0.1642, 0.9296], ["O", 0.3178, 0.8355, 0.8265], ["O", 0.4365, 0.7672, 0.728], ["O", 0.0441, 0.7081, 0.5254], ["Si", 0.5176, 0.2902, 0.5705], ["O", 0.8547, 0.5296, 0.7942], ["O", 0.7852, 0.1971, 0.9239], ["O", 0.6163, 0.1831, 0.5624], ["Mg", 0.8887, 0.9032, 0.715], ["O", 0.8195, 0.3683, 0.5741], ["Mg", 0.7804, 0.402, 0.7535], ["O", 0.4377, 0.0373, 0.9589], ["O", 0.8203, 0.7561, 0.679], ["O", 0.0697, 0.0454, 0.4731], ["Mg", 0.1584, 0.1424, 0.915], ["O", 0.8743, 0.6523, 0.8873], ["O", 0.7847, 0.2435, 0.7269], ["Mg", 0.1622, 0.7497, 0.6975], ["O", 0.1169, 0.1926, 0.6358], ["O", 0.6325, 0.1483, 0.983], ["Si", 0.3699, 0.8187, 0.7763], ["O", 0.1058, 0.5299, 0.7768], ["O", 0.4569, 0.1989, 0.7417], ["Si", 0.7026, 0.8031, 0.7839], ["Si", 0.402, 0.0635, 0.7328], ["Mg", 0.2521, 0.1405, 0.5949], ["O", 0.6819, 0.1565, 0.6516], ["O", 0.2805, 0.2841, 0.9125], ["O", 0.3592, 0.832, 0.9853], ["O", 0.2216, 0.5494, 0.8669], ["O", 0.4291, 0.3073, 0.978], ["Si", 0.901, 0.7605, 0.852], ["Si", 0.5066, 0.9537, 0.924], ["O", 0.5334, 0.6207, 0.9642], ["O", 0.0366, 0.5334, 0.4684], ["Mg", 0.283, 0.3512, 0.5109], ["O", 0.2238, 0.8364, 0.7528], ["O", 0.3743, 0.8724, 0.4417], ["Mg", 0.0244, 0.0113, 0.8326], ["O", 0.7932, 0.553, 0.9563], ["Si", 0.2708, 0.8986, 0.8694], ["Si", 0.5368, 0.5105, 0.5176], ["Si", 0.1279, 0.6186, 0.4969], ["O", 0.0533, 0.4348, 0.6414], ["Mg", 0.486, 0.7196, 0.8435], ["Mg", 0.663, 0.0913, 0.5073], ["Si", 0.921, 0.5998, 0.9326], ["O", 0.0498, 0.2808, 0.872], ["O", 0.2137, 0.7021, 0.4661], ["O", 0.6868, 0.9263, 0.6041], ["Mg", 0.5569, 0.0269, 0.6298], ["O", 0.3915, 0.3886, 0.6949], ["O", 0.7779, 0.9075, 0.7617], ["Si", 0.4408, 0.3524, 0.7409], ["O", 0.8191, 0.9688, 0.9607], ["Mg", 0.069, 0.7813, 0.5826], ["Si", 0.0377, 0.2939, 0.6603], ["Si", 0.1036, 0.173, 0.4997], ["Si", 0.7961, 0.1811, 0.6822], ["O", 0.4088, 0.9294, 0.8878], ["Mg", 0.1506, 0.4081, 0.8966], ["O", 0.4796, 0.6045, 0.5488], ["O", 0.5626, 0.8079, 0.7992], ["O", 0.1404, 0.9439, 0.6114], ["O", 0.9299, 0.8924, 0.8696], ["O", 0.697, 0.682, 0.7487], ["Si", 0.4163, 0.3164, 0.9274], ["O", 0.0698, 0.9091, 0.6999], ["O", 0.7608, 0.7198, 0.4768], ["O", 0.5659, 0.4314, 0.7532], ["O", 0.8695, 0.3888, 0.4435], ["O", 0.2639, 0.7743, 0.5819], ["O", 0.3984, 0.2615, 0.5987], ["O", 0.1921, 0.253, 0.4655], ["O", 0.0638, 0.6605, 0.6316], ["Si", 0.924, 0.2677, 0.8423], ["O", 0.0064, 0.4826, 0.926], ["O", 0.6129, 0.5997, 0.8764], ["O", 0.9458, 0.6926, 0.7429], ["Mg", 0.8378, 0.0241, 0.9013], ["O", 0.5344, 0.0395, 0.4718], ["O", 0.7298, 0.2367, 0.4771], ["Si", 0.259, 0.6479, 0.9024], ["O", 0.2782, 0.518, 0.6173], ["O", 0.8997, 0.8817, 0.4471], ["O", 0.7849, 0.9724, 0.528], ["O", 0.0565, 0.0295, 0.7712], ["O", 0.3053, 0.8273, 0.6623], ["O", 0.548, 0.7867, 0.6546], ["O", 0.2053, 0.7856, 0.8966], ["O", 0.9319, 0.2906, 0.793], ["O", 0.0356, 0.2239, 0.9552], ["Si", 0.981, 0.6044, 0.7846], ["O", 0.4694, 0.991, 0.6921], ["Si", 0.2788, 0.8873, 0.6136], ["Mg", 0.5218, 0.6118, 0.7506], ["O", 0.4131, 0.9683, 0.7709], ["Mg", 0.782, 0.2089, 0.5994], ["O", 0.3886, 0.6592, 0.791], ["O", 0.4073, 0.6751, 0.8973], ["O", 0.831, 0.3678, 0.8649], ["O", 0.2187, 0.5244, 0.5225], ["O", 0.2386, 0.5765, 0.9473], ["Mg", 0.7056, 0.7603, 0.628], ["Mg", 0.2642, 0.5349, 0.8066], ["O", 0.8936, 0.0679, 0.6908], ["O", 0.8238, 0.519, 0.7014], ["O", 0.5861, 0.4013, 0.5997], ["O", 0.5627, 0.833, 0.9456], ["Mg", 0.9015, 0.5532, 0.6437], ["O", 0.4692, 0.3681, 0.528], ["O", 0.2072, 0.18, 0.5368], ["Si", 0.4456, 0.8394, 0.6835], ["Si", 0.7136, 0.4702, 0.5801], ["Si", 0.157, 0.5485, 0.6443], ["O", 0.9854, 0.2464, 0.5118], ["O", 0.3761, 0.9988, 0.6083], ["O", 0.629, 0.028, 0.9076]]}, "structure_after_r2scan": {"lattice_angstrom": [[10.88, 0.0, 0.0], [0.0, 10.88, 0.0], [0.0, 0.0, 32.017]], "sites_fractional": [["Si", 0.9924, 0.9878, 0.4285], ["Si", 0.2591, 0.2762, 0.4187], ["Si", 0.9724, 0.4836, 0.422], ["Si", 0.2705, 0.7688, 0.4236], ["Si", 0.4738, 0.9782, 0.4286], ["Si", 0.7651, 0.2747, 0.4274], ["Si", 0.4681, 0.4774, 0.4221], ["Si", 0.7816, 0.7747, 0.429], ["Si", 0.1159, 0.3803, 0.379], ["Si", 0.3721, 0.1214, 0.3841], ["Si", 0.1255, 0.8778, 0.3835], ["Si", 0.3746, 0.628, 0.381], ["Si", 0.6211, 0.3736, 0.3837], ["Si", 0.8755, 0.1277, 0.3867], ["Si", 0.6268, 0.8773, 0.3875], ["Si", 0.8728, 0.6326, 0.3822], ["Si", 0.9966, 0.2457, 0.3395], ["Si", 0.2486, 0.0014, 0.3398], ["Si", 0.0025, 0.7512, 0.3399], ["Si", 0.2488, 0.5034, 0.3387], ["Si", 0.4985, 0.2466, 0.3406], ["Si", 0.7492, 0.0014, 0.3423], ["Si", 0.5068, 0.7524, 0.3409], ["Si", 0.7475, 0.5016, 0.3407], ["Si", 0.125, 0.125, 0.2973], ["Si", 0.375, 0.375, 0.2973], ["Si", 0.125, 0.625, 0.2973], ["Si", 0.375, 0.875, 0.2973], ["Si", 0.625, 0.125, 0.2973], ["Si", 0.875, 0.375, 0.2973], ["Si", 0.625, 0.625, 0.2973], ["Si", 0.875, 0.875, 0.2973], ["Si", 0.0, 0.0, 0.2549], ["Si", 0.25, 0.25, 0.2549], ["Si", 0.0, 0.5, 0.2549], ["Si", 0.25, 0.75, 0.2549], ["Si", 0.5, 0.0, 0.2549], ["Si", 0.75, 0.25, 0.2549], ["Si", 0.5, 0.5, 0.2549], ["Si", 0.75, 0.75, 0.2549], ["Si", 0.125, 0.375, 0.2124], ["Si", 0.375, 0.125, 0.2124], ["Si", 0.125, 0.875, 0.2124], ["Si", 0.375, 0.625, 0.2124], ["Si", 0.625, 0.375, 0.2124], ["Si", 0.875, 0.125, 0.2124], ["Si", 0.625, 0.875, 0.2124], ["Si", 0.875, 0.625, 0.2124], ["Si", 0.0, 0.25, 0.1699], ["Si", 0.25, 0.0, 0.1699], ["Si", 0.0, 0.75, 0.1699], ["Si", 0.25, 0.5, 0.1699], ["Si", 0.5, 0.25, 0.1699], ["Si", 0.75, 0.0, 0.1699], ["Si", 0.5, 0.75, 0.1699], ["Si", 0.75, 0.5, 0.1699], ["Si", 0.125, 0.125, 0.1274], ["Si", 0.375, 0.375, 0.1274], ["Si", 0.125, 0.625, 0.1274], ["Si", 0.375, 0.875, 0.1274], ["Si", 0.625, 0.125, 0.1274], ["Si", 0.875, 0.375, 0.1274], ["Si", 0.625, 0.625, 0.1274], ["Si", 0.875, 0.875, 0.1274], ["Si", 0.998, 0.0034, 0.0823], ["Si", 0.2503, 0.2509, 0.0826], ["Si", 0.0077, 0.4925, 0.0861], ["Si", 0.2488, 0.7603, 0.0817], ["Si", 0.5101, 0.9882, 0.0857], ["Si", 0.748, 0.2551, 0.0851], ["Si", 0.4944, 0.504, 0.0835], ["Si", 0.7509, 0.7494, 0.0838], ["Si", 0.1316, 0.3832, 0.0367], ["Si", 0.3828, 0.1124, 0.0465], ["Si", 0.1119, 0.8921, 0.0305], ["Si", 0.3761, 0.635, 0.0398], ["Si", 0.629, 0.3857, 0.0417], ["Si", 0.8719, 0.1312, 0.0424], ["Si", 0.6248, 0.8643, 0.0372], ["Si", 0.8858, 0.6218, 0.0464], ["Si", 0.9835, 0.2654, 0.9997], ["Si", 0.3169, 0.9883, 0.9904], ["Si", 0.0347, 0.7083, 0.0025], ["Si", 0.205, 0.567, 0.0003], ["Si", 0.5122, 0.2363, 0.0084], ["Si", 0.7481, 0.0057, 0.9996], ["Si", 0.4888, 0.7586, 0.9891], ["Si", 0.7858, 0.4833, 0.0012], ["O", 0.4415, 0.4552, 0.9135], ["O", 0.8589, 0.269, 0.6494], ["Mg", 0.9972, 0.0339, 0.6389], ["Si", 0.7998, 0.6518, 0.7152], ["Mg", 0.3039, 0.6125, 0.5654], ["O", 0.8844, 0.8225, 0.5735], ["O", 0.0299, 0.2993, 0.7078], ["Mg", 0.1555, 0.4215, 0.7292], ["O", 0.222, 0.0633, 0.7227], ["Mg", 0.8345, 0.3463, 0.5081], ["Si", 0.5076, 0.5861, 0.9145], ["O", 0.2831, 0.3924, 0.7737], ["O", 0.5127, 0.5318, 0.4671], ["O", 0.6677, 0.4864, 0.5279], ["Mg", 0.8918, 0.3198, 0.9184], ["O", 0.9748, 0.709, 0.9548], ["O", 0.9952, 0.7094, 0.8203], ["O", 0.1602, 0.0166, 0.8777], ["O", 0.1618, 0.5682, 0.6903], ["Mg", 0.3694, 0.3866, 0.6392], ["O", 0.3603, 0.3777, 0.4366], ["Mg", 0.9325, 0.1696, 0.745], ["Mg", 0.8698, 0.8039, 0.5094], ["Si", 0.1166, 0.9625, 0.7344], ["O", 0.1645, 0.9918, 0.9863], ["O", 0.5132, 0.2416, 0.9077], ["Mg", 0.7522, 0.5289, 0.849], ["O", 0.8681, 0.3614, 0.9873], ["Si", 0.7972, 0.9445, 0.5737], ["O", 0.8661, 0.0592, 0.5962], ["O", 0.7332, 0.5804, 0.6065], ["O", 0.8835, 0.1229, 0.8472], ["O", 0.7635, 0.7569, 0.823], ["Si", 0.6225, 0.1595, 0.926], ["O", 0.2282, 0.8591, 0.821], ["O", 0.3983, 0.7652, 0.7286], ["O", 0.0376, 0.7096, 0.5211], ["Si", 0.5006, 0.2872, 0.569], ["O", 0.841, 0.5334, 0.7923], ["O", 0.7611, 0.1928, 0.9193], ["O", 0.599, 0.1812, 0.5591], ["Mg", 0.859, 0.8986, 0.7095], ["O", 0.8058, 0.3633, 0.5714], ["Mg", 0.8106, 0.395, 0.7512], ["O", 0.3697, 0.0361, 0.9443], ["O", 0.7999, 0.742, 0.6745], ["O", 0.0615, 0.043, 0.4708], ["Mg", 0.1584, 0.1383, 0.9233], ["O", 0.8583, 0.6537, 0.8852], ["O", 0.7604, 0.2425, 0.7251], ["Mg", 0.1305, 0.7463, 0.691], ["O", 0.0916, 0.1943, 0.6341], ["O", 0.604, 0.1424, 0.9783], ["Si", 0.3111, 0.82, 0.7767], ["O", 0.0848, 0.5366, 0.773], ["O", 0.4202, 0.1982, 0.7466], ["Si", 0.6884, 0.7984, 0.7806], ["Si", 0.3688, 0.0626, 0.7363], ["Mg", 0.2304, 0.1334, 0.5933], ["O", 0.6571, 0.1458, 0.6498], ["O", 0.2639, 0.2869, 0.914], ["O", 0.3548, 0.8449, 0.9929], ["O", 0.2036, 0.5475, 0.8675], ["O", 0.4154, 0.3077, 0.9778], ["Si", 0.8882, 0.7629, 0.8506], ["Si", 0.4704, 0.9508, 0.9177], ["O", 0.5308, 0.6275, 0.9624], ["O", 0.0337, 0.5313, 0.4652], ["Mg", 0.2652, 0.3492, 0.5126], ["O", 0.1828, 0.8292, 0.7467], ["O", 0.3705, 0.8708, 0.4393], ["Mg", 0.0189, 0.0125, 0.8327], ["O", 0.7788, 0.554, 0.9551], ["Si", 0.2392, 0.8945, 0.8692], ["Si", 0.5222, 0.5085, 0.5162], ["Si", 0.1221, 0.6179, 0.4939], ["O", 0.0262, 0.4346, 0.6381], ["Mg", 0.4771, 0.7334, 0.8461], ["Mg", 0.6519, 0.0923, 0.5045], ["Si", 0.9048, 0.5988, 0.9304], ["O", 0.0341, 0.2879, 0.8676], ["O", 0.2119, 0.6987, 0.4637], ["O", 0.6729, 0.9117, 0.6], ["Mg", 0.5432, 0.0054, 0.6294], ["O", 0.3312, 0.3651, 0.6959], ["O", 0.7495, 0.9066, 0.7558], ["Si", 0.3947, 0.3523, 0.7422], ["O", 0.8008, 0.968, 0.9558], ["Mg", 0.0592, 0.7811, 0.5782], ["Si", 0.0078, 0.2942, 0.6578], ["Si", 0.0947, 0.1719, 0.4963], ["Si", 0.7697, 0.1785, 0.6805], ["O", 0.393, 0.9056, 0.8765], ["Mg", 0.1328, 0.4056, 0.8964], ["O", 0.4674, 0.6039, 0.5477], ["O", 0.5506, 0.7876, 0.7964], ["O", 0.1288, 0.9509, 0.6074], ["O", 0.9202, 0.894, 0.8684], ["O", 0.681, 0.6765, 0.7458], ["Si", 0.4012, 0.3206, 0.9275], ["O", 0.0408, 0.9107, 0.6936], ["O", 0.7561, 0.715, 0.4734], ["O", 0.5068, 0.4482, 0.7492], ["O", 0.8629, 0.3899, 0.44], ["O", 0.2504, 0.7719, 0.5812], ["O", 0.3786, 0.2581, 0.5962], ["O", 0.191, 0.249, 0.4639], ["O", 0.0489, 0.6622, 0.6286], ["Si", 0.9105, 0.2698, 0.8388], ["O", 0.9871, 0.4801, 0.9232], ["O", 0.5989, 0.604, 0.8751], ["O", 0.9255, 0.6988, 0.7405], ["Mg", 0.8264, 0.0273, 0.898], ["O", 0.5241, 0.0408, 0.4694], ["O", 0.7227, 0.2366, 0.4743], ["Si", 0.2452, 0.6427, 0.9032], ["O", 0.256, 0.5098, 0.6153], ["O", 0.8935, 0.8798, 0.444], ["O", 0.771, 0.9701, 0.5246], ["O", 0.0258, 0.0214, 0.7689], ["O", 0.2813, 0.8294, 0.6611], ["O", 0.5256, 0.8088, 0.6559], ["O", 0.1895, 0.7809, 0.8988], ["O", 0.919, 0.2903, 0.7889], ["O", 0.0227, 0.2188, 0.9533], ["Si", 0.9638, 0.6128, 0.7825], ["O", 0.438, 0.9932, 0.6962], ["Si", 0.2643, 0.8872, 0.612], ["Mg", 0.4952, 0.629, 0.7565], ["O", 0.3751, 0.9606, 0.7735], ["Mg", 0.7589, 0.2041, 0.5972], ["O", 0.3481, 0.6809, 0.7973], ["O", 0.3919, 0.6722, 0.8969], ["O", 0.8128, 0.3652, 0.861], ["O", 0.2084, 0.5241, 0.5212], ["O", 0.2265, 0.5718, 0.9477], ["Mg", 0.6736, 0.7508, 0.6265], ["Mg", 0.2345, 0.5366, 0.8071], ["O", 0.8687, 0.0665, 0.6887], ["O", 0.8184, 0.5133, 0.7], ["O", 0.5737, 0.3937, 0.5979], ["O", 0.5269, 0.8429, 0.945], ["Mg", 0.8823, 0.5664, 0.6413], ["O", 0.4522, 0.3673, 0.5268], ["O", 0.1912, 0.1777, 0.5355], ["Si", 0.416, 0.8442, 0.6861], ["Si", 0.6986, 0.4637, 0.5779], ["Si", 0.1344, 0.5435, 0.6416], ["O", 0.978, 0.2513, 0.5055], ["O", 0.3646, 0.9953, 0.6071], ["O", 0.592, 0.0275, 0.9031]]}, "definitions": "The barrier for holes is the channel's valence edge less the insulator's, and that for electrons is the insulator's conduction edge less the channel's. By our own rule, the glass's valence edge passes over one filled level for every 20 anions, which in oxides usually puts it 0.2 to 0.7 eV under the highest, and with nitrogen can put it further. Its conduction edge passes over up to as many empty levels that are spread over fewer than ten atoms.", "run_times": ["r²SCAN and HSE06 on the channel's crystal in our DFT code (8 atoms): 26 s on 16 vCPUs (Intel Xeon).", "melt, quench and vibrations of the glass with PET-MAD, 6 runs (120 atoms): 3,242 to 4,259 s each on 4 vCPUs (AMD EPYC).", "r²SCAN relaxation of the glass in our DFT code, 6 runs (120 atoms): 161 to 710 s each on 16 vCPUs (Intel Xeon).", "levels of the glass in our DFT code, once with HSE06 and twice with dielectric-dependent PBE0, 6 runs (120 atoms): 285 to 844 s each on 16 vCPUs (AMD EPYC, Intel Xeon).", "melt and quench of the insulator on the channel with PET-MAD, 10 runs (239 atoms): 535 to 1,607 s each on 16 vCPUs (AMD EPYC, Intel Xeon).", "r²SCAN relaxation of the stack in our DFT code, 10 runs (239 atoms): 102 to 289 s each on 16 vCPUs (AMD EPYC, Intel Xeon)."]}